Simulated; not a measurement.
{"formula": "CaMn2O4", "space_group": "Fddd", "property": "magnetic ground state among collinear orders", "method": {"name": "r²SCAN+U (U = 1.7 eV on Mn)", "program": "dft", "known_error": "On oxides and halides with a U in our tests, it told rightly whether a magnet has a net moment or is an antiferromagnet in 158 of 184, missed measured ordered moments by 0.3 μB on average, and gave an order to 10 of 11 that really have none. Its competing phases and elements may have used any of our builds. Put on one zero, their energies agreed within 0.13 meV per atom in nine of ten, but about one magnetic run in fifty ended in another state."}, "notes": ["The moments are spins alone, and a site's is that within a sphere whose radius is about 0.4 of its atom's shortest bond.", "In our tests on oxides, the gap in r²SCAN with a U missed measured ones by 0.5 eV on average, and was about as often too wide as too narrow."], "caution": "Some of these results are doubtful; see the notes after them.", "structure": {"origin_choice": 2, "cell": {"a": 6.875, "b": 9.093, "c": 10.583}, "sites": [["Ca", "8a", 0.125, 0.125, 0.125], ["Mn", "16d", 0.5, 0.5, 0.5], ["O", "32h", 0.0234, 0.2909, 0.981]], "relaxed_in": "r²SCAN+U (U = 1.7 eV on Mn)", "starting_structure": "a calculated one from the Alexandria database"}, "values": {"magnetic_order": "antiferromagnetic", "kind_of_order_is_decided_in_this_method": true, "net_moment_μB_per_formula_unit": 0.0, "site_moments_μB": {"Mn": [3.3, -3.3], "O": [0.04, -0.04]}, "list_of_orders": [{"order": "the ground state's order (spins opposed in all of the Mn–Mn pairs at 2.86 Å, none at 3.16 Å and all at 3.49 Å)", "energy_meV_per_magnetic_atom": -51}, {"order": "spins opposed in all of the Mn–Mn pairs at 2.86 Å, half at 3.16 Å and half at 3.49 Å", "energy_meV_per_magnetic_atom": -49}, {"order": "spins opposed in all of the Mn–Mn pairs at 2.86 Å, all at 3.16 Å and none at 3.49 Å", "energy_meV_per_magnetic_atom": -47}, {"order": "spins opposed in half of the Mn–Mn pairs at 2.86 Å, half at 3.16 Å and all at 3.49 Å", "energy_meV_per_magnetic_atom": -38}, {"order": "parallel spins", "energy_meV_per_magnetic_atom": 0}]}, "ground_state": {"method": "r²SCAN+U", "program": "dft", "energy_above_hull_meV_per_atom": 50}, "notes_on_the_results": {"notes": ["By their coarse meshes of k-points, the list's energies can be several meV off.", "The crystal lies 50 meV per atom above another structure of this formula, a measured one (COD 9012372) in space group Pbcm.", "Spins are opposed in all of the Mn–Mn pairs at 2.85 Å and in none at 3.16 Å. The spins form alternating (010) layers, 2.3 Å apart.", "This is the lowest state found from 11 collinear starts. The list's distances and energies, per Mn, are from rougher runs with fewer k-points, on the structure relaxed from parallel spins. With the two compared states relaxed and with the full k-points, this state lies 52 meV per Mn below parallel spins. The list leaves out further states, from −36 up.", "The electrons with a U may settle in several states, and this is the lowest that a search found in this cell."]}}